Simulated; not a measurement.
{"material": "P-6m2 TaN(10-11) on I4/mcm CuAl₂(101)", "family": "joints between two conductors", "design": {"substrate": "CuAl2", "film": "TaN P-6m2", "fit": 1}, "method": "One abrupt interface between two stoichiometric slabs in vacuum, at 0 K, with the film strained to the substrate. Each crystal was relaxed beforehand in r²SCAN+rVV10 in VASP. The learned potential PET-MAD ranked its faces and endings, and with D3 chose the arrangement, and but for a ferromagnet set the film's thinning and inner displacements and each slab's far face, which DFT holds as they are. r²SCAN+rVV10 in our DFT code (PAW, 480 eV, dipole correction) relaxed up to 6 Å on each side of the interface, and the same atoms of each slab alone, for up to three pairs of endings. The values are those of the pair with the highest work of separation less what its two cuts cost in the potential.", "check_against_measurements": {"summary": "The works were compared with published values for 30 pairs. The 6 pairs of solid elements, whose values rest on estimated surface energies, were 0.27 J/m² off (root mean square), but the 24 of a metal on a carbide, nitride or boride, mostly measured as liquid drops and then raised by 28% (the median by which the solid metals' calculated surface energies exceed their liquids' measured surface tensions), were 1.3 J/m² too high on average, and their differences hardly beat predicting none (1.15 against 1.26 J/m²). The work functions of 41 faces, nearly all of elements, were 0.31 eV off, and 0.11 eV too low on average. Works between other compounds, and the distance, are unchecked. About a fifth of the library was added after this comparison: most of its magnets, ordered alloys and semimetals, every crystal of over 24 atoms, and those with Pr, Nd or a noble gas.", "properties": {"work of separation": {"bar": "missed, with an error in a change of 1.18 J/m², against a bar of 0.45 and 1.44 for predicting no change", "least_change_taken_as_resolved": "1.45 J/m²"}, "contact potential": {"bar": "missed, with an error in a change of 0.41 eV, against a bar of 0.30 and 0.82 for predicting no change", "least_change_taken_as_resolved": "0.45 eV"}}}, "warnings": ["Nothing tests whether the two crystals would react, or whether this interface could be grown. Other faces, endings or oxygen contents can give very different values."], "substrate": {"formula": "CuAl2", "space_group": "I4/mcm", "lattice_lengths_A": [5.99, 5.99, 4.791], "face": "(101)", "cells_in_the_ending": 1, "outer_planes_before_relaxing": "Al, Cu at 0.3 Å, Al at 0.7 Å, Al at 1.9 Å", "bare_work_function_eV": 4.68}, "film": {"formula": "TaN", "space_group": "P-6m2", "lattice_lengths_A": [2.931, 2.931, 2.881], "face": "(10-11)", "cells_in_the_ending": 1, "outer_planes_before_relaxing": "Ta, N at 0.3 Å, Ta at 1.9 Å, N at 2.2 Å", "bare_work_function_eV": 4.11}, "fit": "4 cells of TaN(10-11) on 2 of CuAl₂(101), with [1-210] along [010], in 45.9 Å² and 98 atoms; the film is strained by +2.2% and −0.1% in the plane and −0.2% along its normal", "values": {"work_of_separation_J_per_m2": 3.17, "shortest_distance_across_A": 2.55, "contact_potential_eV": -0.57}, "standard_errors": {}, "definitions": {"work_of_separation_J_per_m2": "The energy to part the interface into two relaxed slabs, with the film still strained.", "shortest_distance_across_A": "The shortest distance between an atom of the substrate and one of the film.", "contact_potential_eV": "The film's work function less the substrate's, on the bare faces that join."}, "search": ["the learned potential PET-MAD, with D3's dispersion, relaxed 32 placings, and has a work of separation of 3.30 J/m² for this one", "CuAl₂ ends, before relaxing and in one cell of its face, in Al, Cu at 0.3 Å, Al at 0.7 Å, Al at 1.9 Å", "TaN ends, before relaxing and in one cell of its face, in Ta, N at 0.3 Å, Ta at 1.9 Å, N at 2.2 Å"], "other_endings": [], "bonding": "shortest distance across 2.55 Å (N–Cu, the film's atom first); contacts within 1.17 times their covalent radii and 0.7 Å of both atoms' shortest: Ta–Al 17.4 per nm² at 2.75–3.39 Å, Ta–Cu 13.1 per nm² at 2.93–3.32 Å", "structure": {"cell_A": [[-3.687, 4.721, 0.0], [-6.045, -4.721, 0.0], [0.0, 0.0, 40.32]], "symbols": "Al Cu Al Al Cu Al Al Cu Al Al Cu Al Al Cu Al Al Cu Al Al Cu Al Al Cu Al Al Cu Al Al Cu Al Al Cu Al Al Cu Al Al Cu Al Al Cu Al N Ta N Ta N Ta N Ta N Ta N Ta N Ta N Ta N Ta N Ta N Ta N Ta N Ta N Ta N Ta N Ta N Ta N Ta N Ta N Ta N Ta N Ta N Ta N Ta N Ta N Ta N Ta N Ta", "substrate_atoms": 42, "positions_from_the_learned_potential_A": [[-8.77, -0.97, 7.43], [-3.09, 1.37, 7.62], [-6.68, -2.74, 8.0], [-6.76, -0.26, 9.19], [-4.35, 0.36, 9.54], [-3.16, 2.56, 9.9], [-6.83, -2.77, 11.05], [-5.58, -0.56, 11.42], [-3.14, 0.11, 11.74], [-3.17, 2.53, 12.93], [-6.78, -1.5, 13.27], [-0.66, 0.7, 13.61], [-3.17, 0.12, 14.72], [-1.95, 2.28, 15.12], [-5.61, -1.75, 15.48], [-0.7, 0.69, 16.68], [-3.19, 1.31, 17.01], [-8.07, -1.15, 17.29], [-5.87, -1.88, 18.61], [-4.7, 0.21, 19.14], [-2.03, 0.22, 18.99], [-3.91, -0.97, 7.43], [-7.96, 1.37, 7.62], [-5.5, 1.98, 8.0], [-1.89, -0.26, 9.19], [-9.22, 0.36, 9.54], [-4.34, -2.16, 9.9], [-5.65, 1.95, 11.05], [-4.4, 4.16, 11.42], [-8.01, 0.11, 11.74], [-4.35, -2.19, 12.93], [-1.92, -1.5, 13.27], [-5.52, 0.7, 13.61], [-8.04, 0.1, 14.79], [-6.79, 2.28, 15.13], [-4.38, 2.97, 15.51], [-5.65, 0.72, 16.82], [-4.37, -3.39, 17.02], [-3.54, -1.09, 17.15], [-3.9, 2.61, 18.96], [-9.21, 0.38, 19.06], [-6.78, 1.91, 19.16], [-7.13, 1.83, 32.89], [-3.2, -0.8, 32.64], [-5.5, 3.1, 31.07], [-7.23, 1.75, 30.77], [-4.05, -1.47, 29.16], [-5.54, 3.08, 28.87], [-2.36, -0.14, 27.3], [-4.09, -1.5, 26.98], [-6.46, 2.36, 25.42], [-2.39, -0.17, 25.09], [-5.02, -2.23, 23.51], [-6.48, 2.33, 23.2], [-3.33, -0.92, 21.77], [-3.02, 1.27, 21.31], [-3.19, 3.01, 32.89], [-8.99, 0.38, 32.64], [-7.6, -0.44, 31.07], [-3.29, 2.93, 30.77], [-3.8, 4.44, 29.16], [-7.64, -0.46, 28.87], [-8.15, 1.04, 27.3], [-3.84, 4.41, 26.98], [-8.56, -1.18, 25.41], [-8.19, 1.0, 25.08], [-4.76, 3.69, 23.52], [-8.58, -1.21, 23.16], [-9.12, 0.27, 21.69], [-5.0, -2.25, 21.26], [-5.29, -0.53, 32.89], [-5.05, 1.56, 32.64], [-3.66, 0.74, 31.07], [-5.39, -0.61, 30.77], [-5.9, 0.9, 29.16], [-3.69, 0.72, 28.87], [-4.2, 2.22, 27.3], [-5.94, 0.86, 26.98], [-4.61, -0.01, 25.43], [-4.23, 2.19, 25.09], [-6.87, 0.13, 23.5], [-4.64, -0.04, 23.21], [-5.17, 1.44, 21.79], [-4.81, 3.66, 21.28], [-1.34, 0.65, 32.89], [-7.15, -1.98, 32.64], [-5.76, -2.8, 31.07], [-1.44, 0.57, 30.77], [-1.95, 2.08, 29.16], [-5.79, -2.82, 28.87], [-6.3, -1.32, 27.3], [-1.99, 2.04, 26.98], [-6.71, -3.54, 25.41], [-6.35, -1.36, 25.08], [-2.92, 1.32, 23.53], [-6.74, -3.56, 23.15], [-7.3, -2.09, 21.68], [-6.85, 0.09, 21.26]], "relaxed_positions_A": [[-8.77, -0.97, 7.43], [-3.09, 1.37, 7.62], [-6.68, -2.74, 8.0], [-6.76, -0.26, 9.19], [-4.35, 0.36, 9.54], [-3.16, 2.56, 9.9], [-6.83, -2.77, 11.05], [-5.58, -0.56, 11.42], [-3.14, 0.11, 11.74], [-3.17, 2.53, 12.93], [-6.78, -1.5, 13.27], [-0.66, 0.7, 13.61], [-3.2, 0.13, 14.74], [-1.93, 2.28, 15.12], [-5.6, -1.73, 15.51], [-0.67, 0.69, 16.71], [-3.14, 1.33, 17.04], [-8.0, -1.14, 17.33], [-5.79, -1.85, 18.57], [-4.62, 0.26, 19.13], [-1.98, 0.24, 19.0], [-3.91, -0.97, 7.43], [-7.96, 1.37, 7.62], [-5.5, 1.98, 8.0], [-1.89, -0.26, 9.19], [-9.22, 0.36, 9.54], [-4.34, -2.16, 9.9], [-5.65, 1.95, 11.05], [-4.4, 4.16, 11.42], [-8.01, 0.11, 11.74], [-4.35, -2.19, 12.93], [-1.92, -1.5, 13.27], [-5.52, 0.7, 13.61], [-8.05, 0.09, 14.82], [-6.79, 2.29, 15.14], [-4.36, 2.97, 15.53], [-5.62, 0.72, 16.82], [-4.34, -3.38, 17.03], [-3.43, -1.08, 17.16], [-3.93, 2.69, 18.9], [-9.19, 0.42, 19.15], [-6.72, 1.9, 19.15], [-7.12, 1.82, 32.92], [-3.2, -0.81, 32.66], [-5.5, 3.09, 31.1], [-7.23, 1.74, 30.79], [-4.05, -1.47, 29.19], [-5.53, 3.07, 28.89], [-2.35, -0.15, 27.32], [-4.09, -1.5, 27.0], [-6.44, 2.36, 25.43], [-2.38, -0.17, 25.11], [-5.01, -2.23, 23.53], [-6.47, 2.33, 23.22], [-3.32, -0.92, 21.77], [-2.99, 1.31, 21.33], [-3.18, 3.0, 32.92], [-8.99, 0.37, 32.66], [-7.6, -0.45, 31.1], [-3.28, 2.92, 30.79], [-3.79, 4.43, 29.19], [-7.63, -0.47, 28.89], [-8.14, 1.03, 27.32], [-3.83, 4.4, 27.0], [-8.54, -1.18, 25.42], [-8.18, 1.0, 25.11], [-4.74, 3.69, 23.53], [-8.57, -1.2, 23.18], [-9.1, 0.29, 21.69], [-4.98, -2.25, 21.28], [-5.28, -0.54, 32.92], [-5.04, 1.55, 32.66], [-3.65, 0.73, 31.1], [-5.38, -0.62, 30.79], [-5.89, 0.89, 29.19], [-3.69, 0.71, 28.89], [-4.2, 2.21, 27.32], [-5.93, 0.86, 27.0], [-4.6, -0.0, 25.43], [-4.22, 2.19, 25.11], [-6.85, 0.14, 23.51], [-4.63, -0.04, 23.22], [-5.17, 1.44, 21.79], [-4.8, 3.67, 21.32], [-1.34, 0.64, 32.92], [-7.14, -1.99, 32.66], [-5.76, -2.81, 31.1], [-1.44, 0.56, 30.79], [-1.95, 2.07, 29.19], [-5.79, -2.83, 28.89], [-6.3, -1.33, 27.32], [-1.99, 2.04, 27.0], [-6.7, -3.54, 25.42], [-6.33, -1.36, 25.11], [-2.9, 1.32, 23.54], [-6.73, -3.56, 23.17], [-7.28, -2.09, 21.7], [-6.82, 0.09, 21.3]], "largest_force_eV_per_A": 0.028}, "run_times": ["structure search with the learned potential PET-MAD and D3 (98 atoms): 166 s on 16 vCPUs (AMD EPYC).", "r²SCAN+rVV10 relaxation of a slab in our DFT code, 3 runs (42 to 98 atoms): 50 to 132 s each on 16 vCPUs (AMD EPYC, Intel Xeon).", "r²SCAN+rVV10 single point of a slab in our DFT code, 3 runs (42 to 98 atoms): 26 to 103 s each on 16 vCPUs (AMD EPYC)."]}